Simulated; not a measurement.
{"formula": "Zn3In5", "space_group": "Cmmm", "property": "optical response and colour of a metal", "method": {"name": "r²SCAN", "program": "dft", "known_error": "In our tests on 21 metals, its reflectance near 633 nm missed the measured one by 4 percentage points in the median, but by 19 to 28 in copper, TiN and AuAl₂, and in an earlier test by 38 in VN."}, "notes": ["The spectrum is that of independent particles, without local fields or spin–orbit coupling. The free electrons' damping isn't calculated, but taken as 0.1 eV. The transitions between bands are smeared by 0.1 eV, and their lifetimes, which would smooth peaks and dips, are left out.", "A reflectance is a flat surface's at normal incidence, and the colour is that of its mirror reflection in daylight. They and ε are means over polarisations. The film is free-standing and has that mean ε, and the sunlight is AM1.5G. The sphere is far smaller than the wavelength, and a value for a range is a mean over photon energy.", "The lowest plasmon is taken as the first energy at which ε₁ rises through zero with an ε₂ under 2, or under 5 if that zero is sharp. The strongest peak of energy loss can lie far higher. Over 8 eV ε₁ often grazes zero, so the plasmon can be many eV wide, and another zero could have counted. Its energy hasn't been tested against measurement."], "caution": "The crystal's structure or ground state is in some doubt; see the notes after the results.", "values": {"unscreened_plasma_energy_of_free_electrons_eV": 9.71, "least_unscreened_plasma_energy_over_polarisations_eV": 9.38, "polarisation_of_plasmon_and_onset": "none, as they are those of the mean ε", "lowest_plasmon_eV": 11.27, "interband_onset_eV": null, "reflectance_percent": {"450 nm": 91, "550 nm": 91, "633 nm": 90, "650 nm": 90}, "permittivity_at_633_nm": {"ε1": -44, "ε2": 16}, "interband_ε2": {"0.5 eV": 138, "0.75 eV": 80, "1 eV": 51, "1.25 eV": 30, "1.5 eV": 23, "2 eV": 14, "3 eV": 3.8, "5 eV": 0.8}, "plasmonic_quality_−ε1/ε2_at_633_nm": 2.7, "colour_CIELAB": {"L*": 96, "a*": 0, "b*": 0, "C*": 0}, "sunlight_absorbed_by_an_opaque_piece_percent": 9, "daylight_through_a_10_nm_film_percent": 13, "width_of_hyperbolic_range_eV": 0.0, "absorption_of_a_small_sphere_in_water_um2_per_um3": {"400 to 700 nm": 3.0, "700 to 1350 nm": 0.86}, "mean_interband_ε2_from_800_to_2500_nm": 57}, "structure": {"cell": {"a": 8.484, "b": 9.785, "c": 4.227}, "sites": [["Zn", "2a", 0, 0, 0], ["Zn", "4j", 0, 0.2147, 0.5], ["In", "2b", 0.5, 0, 0], ["In", "4e", 0.25, 0.25, 0], ["In", "4h", 0.2394, 0, 0.5]], "relaxed_in": "r²SCAN", "starting_structure": "a calculated one from the Alexandria database"}, "ground_state": {"method": "r²SCAN", "program": "dft", "energy_above_hull_meV_per_atom": 130, "magnetic_order": "none"}, "notes_on_the_results": {"notes": ["The free electrons' plasma energy is 9.71 eV (9.4 along a, 9.9 along b and 9.9 along c). With the transitions between bands, the lowest plasmon lies at 11.27 eV, where the mean ε₁ rises through zero and ε₂, with the free electrons' part, is 0.25.", "The mean ε₂ of the transitions between bands is already over 1 at 0.3 eV, the lowest energy that is looked at, so no onset is given. But it falls under 1 higher up. Counting only energies below 5 eV, it stays there longest from 4.67 eV, and that stretch lasts up to 20 eV, as far as is looked. A clear window, in which it stays under 1 just above the plasmon, is looked for only where the plasmon lies under 5 eV.", "At 633 nm, depending on the polarisation, it reflects 89% along a, 94% along b and 88% along c, a contrast of 6 points.", "The absorption of a small sphere of it in water has no strong, clear peak between 0.5 and 5 eV, but rises to 64 μm² per μm³ by 5 eV. The sphere's plasmon needs ε₁ near −3.5 and a small ε₂.", "The remaining notes are on the crystal's structure and ground state.", "The crystal's relaxation moved far from the starting structure."]}, "run_times": {"this_property": ["r²SCAN single point with independent-particle optics (8 atoms, 350 k-points, 175-point k-mesh for the optics, 104 bands, k·p interpolation between the k-points): 2.1 min on 4 vCPUs (Intel Xeon)."]}}